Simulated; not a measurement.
{"material": "monolayer PbI₂ on TiS₂", "family": "contacts to monolayer semiconductors", "design": {"channel": "PbI2", "contact": "TiS2", "face": null}, "system": "monolayer PbI₂ on TiS₂", "channel": "PbI₂", "contact": "TiS₂", "contact_structure": "1T", "contact_face": "(0001)", "method": "One unstrained sheet on a slab of the contact, relaxed in r²SCAN+rVV10 by our DFT code, with 0.1 eV of Gaussian smearing, from a structure that the learned potential PET-MAD had chosen and relaxed. The Fermi level and the electrostatic potential are from r²SCAN+rVV10 single points in our DFT code. The work of separation is from r²SCAN+rVV10 single points on the whole and its two parts, in our DFT code. The free sheet's HSE06 band edges, from our DFT code, with spin–orbit shifts from HSE06 runs with and without the coupling in our DFT code, are placed by the electrostatic potential at the sheet's innermost atoms. The values are the cells' weighted mean. The check against measurements used spin–orbit shifts from r²SCAN+rVV10 in VASP, and wasn't repeated with the shifts that are used here.", "check_against_measurements": {"summary": "Against published spectra of 18 monolayers on clean conductors (such as those of Bruix et al.), hole barriers were 0.20 eV off (root mean square, and 0.64 at worst), and the change from one channel to another 0.13 eV off, while three monolayer transistors' electron barriers (Xing et al. and Liu et al.) were 0.16 to 0.63 eV under the calculated ones. The change from one contact to another is much less sure: in those spectra it was 0.23 eV off, no better than predicting no change (0.20), and in devices, mostly of thicker flakes that were calculated as one sheet, it was 0.34 eV off against 0.42, a gain that rests on one laboratory's series, with only 5 of 14 large calculated changes measured at half their size or more. One more measured contact gave no result, as its relaxation didn't settle. A later comparison, with one spectrum each of MoSSe, WSSe, PtTe₂, phosphorene, arsenene and PbI₂ (such as that of Sakano et al.), was worse: their hole barriers were 0.38 eV off (0.73 for phosphorene), and a change of channel 0.41 eV, against 0.73 for predicting none. Beyond those, only the dichalcogenides of Mo and W, PtSe₂, InSe and GaSe were compared. The other properties, the metallic compounds and most of the other contacts weren't.", "properties": {"electron barrier": {"bar": "missed, with an error of 0.23 eV in a change of contact in spectra, against 0.20 for predicting no change, though it met the bar in devices and, over all the spectra, for a change of channel", "least_change_taken_as_resolved": "0.45 eV"}, "hole barrier": {"bar": "missed, with an error of 0.23 eV in a change of contact in spectra, against 0.20 for predicting no change, though it met the bar in devices and, over all the spectra, for a change of channel", "least_change_taken_as_resolved": "0.45 eV"}}, "failed": {"a barrier's change between two contacts, against spectra": "an error in a change of 0.23 eV, against a bar of 0.40 and 0.20 for predicting no change, though it beat that against devices"}}, "limits": "This is an ideal, clean and static contact to an undoped sheet, unlike a metal that is evaporated straight onto one. The free sheet's edges are moved rigidly, which leaves out the contact's screening of the gap and the mixing of their states. Barriers read from transistors can be far lower. Only pure Fe, Co and Ni have spin, and no charge density wave is looked for, though a contact's free top layer can relax into one. The sheet can shift one thin slab's work function by up to about 0.3 eV.", "definitions": "The electron barrier is the sheet's conduction edge less the Fermi level, and the hole barrier the Fermi level less its valence edge. The spacing is between the two facing planes of atoms. The work of separation parts the two without letting either relax.", "free_sheet": {"structure": "1T", "lattice_A": [4.556, 4.556], "ionisation_energy_eV": 6.732, "electron_affinity_eV": 4.278}, "values": {"electron_barrier_eV": 1.539, "hole_barrier_eV": 0.915, "work_function_of_slab_underside_eV": 6.008, "vacuum_level_change_on_adding_sheet_eV": -0.199, "rigid_work_of_separation_J_per_m2": 0.198, "spacing_between_outer_planes_A": 3.444}, "cells": [{"contact_thickness": "2 layers", "contact_strains": [0.0019, 0.0019], "area_A2": 161.77, "weight": 1, "values": {"electron_barrier_eV": 1.539, "hole_barrier_eV": 0.915, "work_function_of_slab_underside_eV": 6.008, "vacuum_level_change_on_adding_sheet_eV": -0.199, "rigid_work_of_separation_J_per_m2": 0.198, "spacing_between_outer_planes_A": 3.444}, "largest_force_eV_per_A": 0.005, "structure_from_learned_potential": {"cell_A": [[13.667, 0.0, 0.0], [-6.834, 11.836, 0.0], [0.0, 0.0, 29.909]], "symbols": ["I", "Pb", "I", "I", "Pb", "I", "I", "Pb", "I", "I", "Pb", "I", "I", "Pb", "I", "I", "Pb", "I", "I", "Pb", "I", "I", "Pb", "I", "I", "Pb", "I", "S", "S", "S", "S", "S", "S", "S", "S", "S", "S", "S", "S", "S", "S", "S", "S", "Ti", "Ti", "Ti", "Ti", "Ti", "Ti", "Ti", "Ti", "Ti", "Ti", "Ti", "Ti", "Ti", "Ti", "Ti", "Ti", "S", "S", "S", "S", "S", "S", "S", "S", "S", "S", "S", "S", "S", "S", "S", "S", "S", "S", "S", "S", "S", "S", "S", "S", "S", "S", "S", "S", "S", "S", "S", "S", "Ti", "Ti", "Ti", "Ti", "Ti", "Ti", "Ti", "Ti", "Ti", "Ti", "Ti", "Ti", "Ti", "Ti", "Ti", "Ti", "S", "S", "S", "S", "S", "S", "S", "S", "S", "S", "S", "S", "S", "S", "S", "S"], "positions_A": [[6.794, 4.593, 22.881], [6.795, 7.245, 21.017], [9.04, 5.938, 19.114], [4.501, 8.55, 22.904], [4.518, 11.189, 21.015], [6.799, 9.875, 19.134], [2.222, 12.512, 22.881], [2.236, 15.132, 20.97], [4.509, 13.784, 19.112], [11.35, 4.611, 22.869], [11.34, 7.249, 20.987], [13.626, 5.927, 19.134], [9.084, 8.548, 22.909], [9.071, 11.188, 21.021], [11.322, 9.897, 19.116], [6.791, 12.52, 22.908], [6.794, 15.123, 20.984], [9.083, 13.779, 19.115], [15.905, 4.614, 22.867], [15.915, 7.249, 20.98], [18.222, 5.936, 19.114], [13.631, 8.557, 22.867], [13.627, 11.193, 20.971], [15.933, 9.899, 19.113], [11.368, 12.514, 22.884], [11.353, 15.132, 20.972], [13.631, 13.82, 19.098], [10.247, 0.007, 15.739], [8.547, 2.983, 15.749], [6.82, -0.009, 15.747], [6.82, 5.941, 15.738], [5.093, 2.983, 15.745], [3.394, 0.007, 15.737], [5.102, 8.884, 15.734], [3.377, 5.936, 15.67], [1.679, 2.992, 15.672], [-0.012, 0.024, 15.736], [1.687, 8.864, 15.671], [-0.011, 5.931, 15.609], [-1.701, 2.993, 15.676], [-1.712, 8.864, 15.674], [-3.402, 5.937, 15.677], [-5.128, 8.884, 15.736], [8.529, 0.997, 14.347], [6.823, 3.952, 14.344], [5.116, 0.996, 14.344], [5.116, 6.913, 14.306], [3.409, 3.952, 14.28], [1.698, 0.994, 14.307], [3.405, 9.875, 14.306], [1.7, 6.914, 14.218], [-0.011, 3.952, 14.222], [11.946, 0.995, 14.31], [-0.012, 9.875, 14.281], [-1.721, 6.914, 14.222], [10.236, 3.953, 14.287], [-3.428, 9.874, 14.307], [8.53, 6.913, 14.31], [6.822, 9.872, 14.337], [1.702, 10.882, 12.906], [6.822, 1.985, 12.939], [-1.728, 10.881, 12.906], [5.134, 4.939, 12.904], [3.418, 1.969, 12.904], [-5.145, 10.857, 12.911], [3.431, 7.919, 12.872], [1.715, 4.932, 12.834], [-0.013, 1.955, 12.874], [5.121, 10.859, 12.911], [-0.013, 7.926, 12.835], [-1.742, 4.932, 12.838], [10.225, 1.971, 12.909], [-3.455, 7.917, 12.875], [8.512, 4.94, 12.908], [6.823, 7.912, 12.911], [10.25, 0.0, 9.819], [8.542, 2.959, 9.819], [6.834, 0.0, 9.819], [6.834, 5.918, 9.819], [5.125, 2.959, 9.819], [3.417, 0.0, 9.819], [5.125, 8.877, 9.819], [3.417, 5.918, 9.819], [1.708, 2.959, 9.819], [0.0, 0.0, 9.819], [1.708, 8.877, 9.819], [0.0, 5.918, 9.819], [-1.708, 2.959, 9.819], [-1.708, 8.877, 9.819], [-3.417, 5.918, 9.819], [-5.125, 8.877, 9.819], [8.542, 0.986, 8.41], [6.834, 3.945, 8.41], [5.125, 0.986, 8.41], [5.125, 6.904, 8.41], [3.417, 3.945, 8.41], [1.708, 0.986, 8.41], [3.417, 9.863, 8.41], [1.708, 6.904, 8.41], [0.0, 3.945, 8.41], [11.959, 0.986, 8.41], [0.0, 9.863, 8.41], [-1.708, 6.904, 8.41], [10.25, 3.945, 8.41], [-3.417, 9.863, 8.41], [8.542, 6.904, 8.41], [6.834, 9.863, 8.41], [1.708, 10.85, 7.0], [6.834, 1.973, 7.0], [-1.708, 10.85, 7.0], [5.125, 4.932, 7.0], [3.417, 1.973, 7.0], [-5.125, 10.85, 7.0], [3.417, 7.891, 7.0], [1.708, 4.932, 7.0], [0.0, 1.973, 7.0], [5.125, 10.85, 7.0], [0.0, 7.891, 7.0], [-1.708, 4.932, 7.0], [10.25, 1.973, 7.0], [-3.417, 7.891, 7.0], [8.542, 4.932, 7.0], [6.834, 7.891, 7.0]]}, "structure_after_dft": {"cell_A": [[13.667, 0.0, 0.0], [-6.834, 11.836, 0.0], [0.0, 0.0, 29.909]], "symbols": ["I", "Pb", "I", "I", "Pb", "I", "I", "Pb", "I", "I", "Pb", "I", "I", "Pb", "I", "I", "Pb", "I", "I", "Pb", "I", "I", "Pb", "I", "I", "Pb", "I", "S", "S", "S", "S", "S", "S", "S", "S", "S", "S", "S", "S", "S", "S", "S", "S", "Ti", "Ti", "Ti", "Ti", "Ti", "Ti", "Ti", "Ti", "Ti", "Ti", "Ti", "Ti", "Ti", "Ti", "Ti", "Ti", "S", "S", "S", "S", "S", "S", "S", "S", "S", "S", "S", "S", "S", "S", "S", "S", "S", "S", "S", "S", "S", "S", "S", "S", "S", "S", "S", "S", "S", "S", "S", "S", "Ti", "Ti", "Ti", "Ti", "Ti", "Ti", "Ti", "Ti", "Ti", "Ti", "Ti", "Ti", "Ti", "Ti", "Ti", "Ti", "S", "S", "S", "S", "S", "S", "S", "S", "S", "S", "S", "S", "S", "S", "S", "S"], "positions_A": [[6.796, 4.598, 22.854], [6.796, 7.247, 20.992], [9.04, 5.934, 19.085], [4.505, 8.55, 22.878], [4.521, 11.186, 20.992], [6.795, 9.874, 19.098], [2.226, 12.511, 22.855], [2.23, 15.128, 20.953], [4.505, 13.785, 19.085], [11.35, 4.61, 22.833], [11.337, 7.25, 20.964], [13.627, 5.927, 19.106], [9.086, 8.551, 22.88], [9.07, 11.185, 20.99], [11.328, 9.898, 19.085], [6.796, 12.517, 22.879], [6.795, 15.117, 20.963], [9.085, 13.784, 19.086], [15.908, 4.612, 22.832], [15.92, 7.25, 20.962], [18.221, 5.934, 19.086], [13.63, 8.558, 22.833], [13.629, 11.198, 20.954], [15.93, 9.9, 19.086], [11.364, 12.51, 22.855], [11.361, 15.127, 20.954], [13.629, 13.817, 19.054], [10.252, 0.0, 15.669], [8.551, 2.974, 15.672], [6.827, -0.014, 15.672], [6.826, 5.932, 15.668], [5.101, 2.974, 15.67], [3.403, 0.002, 15.668], [5.109, 8.876, 15.666], [3.384, 5.928, 15.613], [1.686, 2.985, 15.614], [-0.006, 0.016, 15.666], [1.693, 8.856, 15.615], [-0.006, 5.923, 15.56], [-1.697, 2.985, 15.616], [-1.705, 8.858, 15.617], [-3.397, 5.928, 15.618], [-5.123, 8.877, 15.668], [8.536, 0.992, 14.278], [6.827, 3.951, 14.277], [5.119, 0.993, 14.277], [5.117, 6.908, 14.247], [3.409, 3.951, 14.226], [1.703, 0.993, 14.248], [3.408, 9.868, 14.249], [1.701, 6.909, 14.174], [-0.007, 3.952, 14.175], [11.952, 0.993, 14.249], [-0.007, 9.869, 14.229], [-1.714, 6.909, 14.177], [10.244, 3.951, 14.231], [-3.422, 9.869, 14.25], [8.537, 6.909, 14.25], [6.826, 9.869, 14.271], [1.708, 10.87, 12.85], [6.828, 1.978, 12.877], [-1.721, 10.869, 12.849], [5.135, 4.935, 12.848], [3.42, 1.965, 12.848], [-5.138, 10.851, 12.855], [3.433, 7.909, 12.82], [1.718, 4.927, 12.787], [-0.007, 1.952, 12.822], [5.125, 10.851, 12.855], [-0.008, 7.916, 12.788], [-1.733, 4.927, 12.789], [10.234, 1.966, 12.851], [-3.446, 7.909, 12.823], [8.52, 4.935, 12.85], [6.828, 7.904, 12.855], [10.25, 0.0, 9.887], [8.542, 2.959, 9.887], [6.834, 0.0, 9.887], [6.834, 5.918, 9.887], [5.125, 2.959, 9.887], [3.417, 0.0, 9.887], [5.125, 8.877, 9.887], [3.417, 5.918, 9.887], [1.708, 2.959, 9.887], [0.0, 0.0, 9.887], [1.708, 8.877, 9.887], [0.0, 5.918, 9.887], [-1.708, 2.959, 9.887], [-1.708, 8.877, 9.887], [-3.417, 5.918, 9.887], [-5.125, 8.877, 9.887], [8.542, 0.986, 8.485], [6.834, 3.945, 8.485], [5.125, 0.986, 8.485], [5.125, 6.904, 8.485], [3.417, 3.945, 8.485], [1.708, 0.986, 8.485], [3.417, 9.863, 8.485], [1.708, 6.904, 8.485], [0.0, 3.945, 8.485], [11.959, 0.986, 8.485], [0.0, 9.863, 8.485], [-1.708, 6.904, 8.485], [10.25, 3.945, 8.485], [-3.417, 9.863, 8.485], [8.542, 6.904, 8.485], [6.834, 9.863, 8.485], [1.708, 10.85, 7.08], [6.834, 1.973, 7.08], [-1.708, 10.85, 7.08], [5.125, 4.932, 7.08], [3.417, 1.973, 7.08], [-5.125, 10.85, 7.08], [3.417, 7.891, 7.08], [1.708, 4.932, 7.08], [0.0, 1.973, 7.08], [5.125, 10.85, 7.08], [0.0, 7.891, 7.08], [-1.708, 4.932, 7.08], [10.25, 1.973, 7.08], [-3.417, 7.891, 7.08], [8.542, 4.932, 7.08], [6.834, 7.891, 7.08]]}}], "notes_on_the_results": {"notes": ["the contact's top layer has distorted, by up to 0.08 Å, as in a charge density wave that fits this cell or by the sheet's pull, while the slab's bottom was held flat, so the barriers and the step in the vacuum level include any change that this makes in the contact"]}, "run_times": ["starting structure from the learned potential PET-MAD (123 atoms): 51 s on 16 vCPUs (AMD EPYC).", "r²SCAN+rVV10 relaxation in our DFT code (123 atoms): 440 s on 60 vCPUs (AMD EPYC).", "r²SCAN+rVV10 single point in our DFT code (123 atoms): 290 s on 60 vCPUs (AMD EPYC).", "r²SCAN+rVV10 single points on the whole and its two parts in our DFT code (123 atoms): 166 s on 60 vCPUs (AMD EPYC).", "HSE06 run on the free sheet of PbI₂ for its spin–orbit shifts, without the coupling, started from r²SCAN, in our DFT code (3 atoms): 760 s on 16 vCPUs (Intel Xeon).", "HSE06 run on the free sheet of PbI₂ for its spin–orbit shifts, with the coupling, started from r²SCAN, in our DFT code (3 atoms): 3,174 s on 16 vCPUs (Intel Xeon)."]}